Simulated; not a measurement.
{"formula": "PdF2", "space_group": "P4_2/mnm", "property": "electronic permittivity and Born charges", "method": {"name": "HSE06 perturbation theory, with the ions held, on the structure from r²SCAN, in its magnetic order", "program": "dft", "known_error": "In our tests of HSE06 on 15 magnetic insulators, beside four in which it gave no value or didn't finish, the electronic permittivity was typically 6% from the measured one, and no crystal's mean error was much over 10%, except in two compounds of Eu, whose values were 20 and 51% too high, but no tested crystal had a moment on a 4d or 5d metal."}, "notes": ["The indices and the reflectance, at normal incidence, hold well below the gap and above the vibrations, and the polarisability is by Clausius and Mossotti's relation. A single permittivity is a mean over directions, and the single index and the reflectance follow from the mean electronic permittivity. The principal indices are listed lowest first, and the birefringence is their spread.", "Tensors have x along a and y in the plane of a and b, and a Born tensor is that of the atom at its site's listed position, with a row for each direction of the field.", "The structure's stability wasn't tested in HSE06.", "The remaining notes are on the crystal's structure and ground state.", "r²SCAN can choose the wrong magnetic order, or give one to a crystal that really has none."], "caution": "Some of these results are doubtful; see the notes after them.", "structure": {"cell": {"a": 5.017, "c": 3.348}, "sites": [["Pd", "2a", 0, 0, 0], ["F", "4f", 0.303, 0.303, 0]], "relaxed_in": "r²SCAN", "starting_structure": "a measured one from the Crystallography Open Database"}, "values": {"electronic_permittivity": 3.3, "refractive_index": 1.82, "principal_refractive_indices": [1.815, 1.815, 1.82], "birefringence": 0.005, "reflectance_below_the_gap": 0.084, "electronic_polarisability_Å3_per_formula_unit": 4.36, "electronic_permittivity_tensor": [[3.29, 0, 0], [0, 3.29, 0], [0, 0, 3.31]], "born_charges_e": [{"site": "Pd", "mean": 2.46, "tensor": [[2.31, 0.32, 0], [0.32, 2.31, 0], [0, 0, 2.77]]}, {"site": "F", "mean": -1.23, "tensor": [[-1.16, -0.67, 0], [-0.67, -1.16, 0], [0, 0, -1.38]]}]}, "ground_state": {"method": "r²SCAN", "program": "dft", "energy_above_hull_meV_per_atom": 0, "magnetic_order": "antiferromagnetic"}, "notes_on_the_results": {"notes": ["Where the gap without exact exchange is narrow or closed, as it is here, HSE06's electronic permittivity can be far off.", "The remaining notes are on the crystal's structure and ground state.", "Without a U, the gap in r²SCAN of a compound with moments on an open d shell can be several times too narrow."]}, "run_times": {"this_property": ["HSE06 single point (6 atoms, 90 k-points, spin-polarised): 14 s on 16 vCPUs (AMD EPYC).", "HSE06 DFPT permittivity and Born charges with their ground state (6 atoms, 90 k-points, 360-point k-mesh for the field's response in a reduced basis, 768-point k-mesh for the sum of the electric susceptibility, 36-point k-mesh for the exact exchange in that response, spin-polarised): 15 min on 16 vCPUs (AMD EPYC).", "Together these used 4.2 vCPU-hours."]}}